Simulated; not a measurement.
{"what": "Modifying a surface, as before an etch: added F, on bare InP(110)", "coverage": "12 F atoms in the cell, which is 8.2 per nm², or 2 for each (1×1) cell of the unreconstructed face", "series": "The coverage changes, through 2, 4, 6, 8, 12, 16, 18, 24 and 30 in the cell.", "method": "Plane-wave PAW DFT in our DFT code, with a smooth cutoff centred on 570 eV, a Γ-centred 3×3 mesh, a dipole correction, and Gaussian smearing of 0.02 eV, extrapolated to zero. Slabs and gases were relaxed in r²SCAN+rVV10. RPBE, rev-vdW-DF2 and HSE06 are single points on the r²SCAN+rVV10 structures and lattice, and of those only rev-vdW-DF2 has dispersion. The cell keeps the untreated lattice, so a modified layer can be strained. Energies have no zero-point, thermal or spin–orbit terms, and none is a barrier. Each slab's energy had a search for lower electronic states, spin-polarised ones included (a lighter one in HSE06). Each gas is the lowest of a few shapes, in each functional's own lowest spin, which needn't be the measured ground state.", "starting_surface": "In₃₀P₃₀, over 147.0 Å². The slab was cut from the bulk crystal, with 5 atomic layers and a bare, relaxed back. The lowest 2 are held.", "search": "Basin hopping with short anneals, on the learned potentials PET-MAD-XS and PET-MAD-S (1.6), which have no spin, tried 12,524 structures, with the added atoms on the surface, in its bonds and beneath it. From the lowest, 200 more were tried on another learned potential. The lowest structures on like materials and with other added elements were also tried here, first on a learned potential. The surface's own atoms could move, but none was added or lost. A structure didn't count if a molecule had come off, if two like added atoms had bonded, if one lay among the held atoms, or if it stood over 6 Å above the starting top. DFT calculated 20 of them and relaxed 13, with PET-MAD-S choosing the optimiser's steps. The lowest in this cell needn't be the real surface's form, nor one that it can reach.", "known_errors": "This kind's check against measurements passed for structures, and missed for energies and levels. In r²SCAN+rVV10, 25 bond lengths of adatoms on metals, Si and Ge were off by a mean 1.3% (0.03 Å), and the commonest site was right in all 30 layers, though for I on Ni(100) the lowest structure was a rebuilt one, and not the measured overlayer. It overbound H, O, Cl and I on metals by a mean 12% of the bond to the free atom (0.41 eV in 14 cases, against a mark of 8%), and by 28% in the four with a halogen. On those 14, rev-vdW-DF2 erred by 12% and RPBE by 5%. They take the lowest calculated coverage, which can be below the measured one. In r²SCAN+rVV10, eight changes of a work function, ionisation energy or electron affinity were off by a mean 38% (0.51 eV, against a mark of 25%), and 11 of 12 measured signs were right. The largest error was 87% (2.6 eV), for O on diamond, where the search found a rebuilt layer that the real surface needn't have. No binding energy was checked on a semiconductor. Against nine measured enthalpies of reactions among main-group gases, the bare electronic energies were off by a mean 2% (0.16 eV) in r²SCAN+rVV10, 8% in RPBE, 5% in rev-vdW-DF2 and 2% in HSE06. Against four of tungsten's fluorides, which also lack spin–orbit coupling, r²SCAN+rVV10 overbound by a mean 7% (0.9 eV). Removal energies haven't been checked against measurements, and aren't etch rates. They can jump by several eV between coverages, with how well the hole heals. Of about 1,600 whose remaining atoms another calculation also reached, a fifth were over 10% lower with the rest in its lowest known form. RPBE's removal energies can be far below the others'. In one test each on Si, TiN and HfO₂, relaxing the slabs in RPBE at its own volume raised them by 1, 5 and 19% (up to 0.65 eV), which closed under a fifth of that difference. A second search, twice as hard and from another seed, ended over 0.05 eV a cell above or below the first in 3 of 78 plain overlayers, and in 33 of 76 rebuilt layers. Those 33 differed by a median 3% of the mean reaction energy (0.04 eV), and four by over 10%. On the same structures and one k-point, VASP differed from our DFT code by a mean 0.7% in both 173 reaction energies (0.01 eV) and 100 removal energies (0.03 eV). Lower structures can still have been missed. A rebuilt layer's shift of levels depends on the structure that its search ended in, which all the methods share. In 76 such layers a second search moved it by a mean 22% (0.24 eV) in r²SCAN+rVV10, and by up to 2 eV, with a change of sign. It moved 78 plain overlayers' shifts by a mean 4%, and seven of those by 0.05 to 0.5 eV.", "lowest_structure_in_r²SCAN+rVV10": "Back bonds broken in the cell: 10. Added atoms that lie beneath a neighbour: 4. Atoms other than H, N, O, S and halogens that lie over 1.2 Å from the starting places that they best match: 2 In (up to 7.6 Å; 2 lifted by over 1.5 Å, and at most 3.1) and 2 P (up to 3.1 Å). New bonds among the surface's own atoms: 4 P–P and 1 In–P.", "reaction_energies_eV (negative is downhill)": [{"reaction": "1/2 F₂(g) → F(surface)", "mean_from_the_starting_surface": {"r²SCAN+rVV10": -3.52, "RPBE": -3.08, "rev-vdW-DF2": -3.31, "HSE06": -3.34}, "methods_on_its_sign": "they agree", "mean_from_8_to_12_in_the_cell": {"r²SCAN+rVV10": -3.45, "RPBE": -3.21, "rev-vdW-DF2": -3.37, "HSE06": -3.26}}, {"reaction": "F(g) → F(surface)", "mean_from_the_starting_surface": {"r²SCAN+rVV10": -4.38, "RPBE": -4.06, "rev-vdW-DF2": -4.49, "HSE06": -4.11}, "methods_on_its_sign": "they agree"}, {"reaction": "HF(g) → F(surface) + 1/2 H₂(g)", "mean_from_the_starting_surface": {"r²SCAN+rVV10": -0.7, "RPBE": -0.38, "rev-vdW-DF2": -0.6, "HSE06": -0.43}, "methods_on_its_sign": "they agree"}], "taking_off_an_atom": {"about": "The energy to take one atom of the surface into the gas, alone or with ligands from within 5 Å. PET-MAD-S ranked up to 12 unlike atoms that have enough within that reach, mostly with only their own and the nearest others, and DFT relaxed what the easiest of those left behind. That had no further search, so each value is an upper bound on its reaction's energy in this cell. A lone atom was taken from a modified site. Bonds and moves are net changes, since a like atom can drop into the hole. Only these products were tried.", "from_this_surface": [{"leaves_as": "InF(g)", "its_unpaired_electrons_in_r²SCAN+rVV10": 0, "energy_eV": {"r²SCAN+rVV10": 2.46, "RPBE": 1.53, "rev-vdW-DF2": 2.07, "HSE06": 2.06}, "methods_on_the_sign": "they agree", "bonds_cut": {"In–F": 2}, "its_ligands": "It had 1 of its 1 ligand already.", "atoms_tried": 6, "largest_move_of_the_rest_Å": 0.38}, {"leaves_as": "InF₃(g)", "its_unpaired_electrons_in_r²SCAN+rVV10": 0, "energy_eV": {"r²SCAN+rVV10": 3.92, "RPBE": 2.41, "rev-vdW-DF2": 3.24, "HSE06": 3.28}, "methods_on_the_sign": "they agree", "bonds_cut": {"In–P": 1, "In–F": 3}, "its_ligands": "It had 3 of its 3 ligands already.", "atoms_tried": 6, "largest_move_of_the_rest_Å": 0.97}, {"leaves_as": "PF₃(g)", "its_unpaired_electrons_in_r²SCAN+rVV10": 0, "energy_eV": {"r²SCAN+rVV10": 1.6, "RPBE": 0.16, "rev-vdW-DF2": 1.02, "HSE06": 1.03}, "methods_on_the_sign": "they agree", "bonds_cut": {"In–P": 2, "P–P": 1, "P–F": 3}, "net_bonds_gained_by_the_rest": {"In–P": 2}, "its_ligands": "It had none of its 3 ligands, and took 3 from other atoms.", "atoms_tried": 6, "largest_move_of_the_rest_Å": 0.93}], "from_the_starting_surface": [{"leaves_as": "In(g)", "its_unpaired_electrons_in_r²SCAN+rVV10": 1, "energy_eV": {"r²SCAN+rVV10": 5.54, "RPBE": 4.17, "rev-vdW-DF2": 4.62, "HSE06": 5.3}, "methods_on_the_sign": "they agree", "bonds_cut": {"In–P": 3}, "net_bonds_gained_by_the_rest": {"P–P": 2, "In–P": -2}, "atoms_tried": 2, "largest_move_of_the_rest_Å": 1.55, "with_the_rest_in_its_lowest_known_form": {"about": "Another calculation reached a lower structure of the remaining atoms, by taking InO off the surface with added O (1 in the cell). Getting there from this one may take several hops, which weren't calculated.", "energy_eV": {"r²SCAN+rVV10": 5.02, "RPBE": 3.9, "rev-vdW-DF2": 4.41, "HSE06": 4.75}}}]}, "the_modified_layer": {"about": "All in r²SCAN+rVV10, as means over each group. For the surface's own atoms, two numbers are the values before and after the modification. Bonds are judged by distance. A back bond joins two of the starting surface's atoms, other than H and terminal groups, and counts as broken once it's 25% longer or another atom has gone into it. ICOHP (more negative for a stronger covalent bond, and not a bond energy) and the bond order ICOBI come from our DFT code's own, still provisional projection, and compare only between bonds of the same elements. Bader's charges are left out where their basins are in doubt. Löwdin's depend on the projection, and show only trends.", "added_atoms": [{"atoms": "4 F, bonded to 2 In", "height_over_those_Å": 0.57, "Bader_charge_e": -0.77, "Löwdin_charge_e": -0.51, "F–In": {"length_Å": 2.152, "range_Å": [2.11, 2.23], "ICOHP_eV": -3.31, "ICOBI": 0.34}}, {"atoms": "3 F, bonded to 1 P", "height_over_those_Å": 1.05, "Bader_charge_e": -0.82, "Löwdin_charge_e": -0.42, "F–P": {"length_Å": 1.604, "range_Å": [1.57, 1.64], "ICOHP_eV": -7.95, "ICOBI": 0.62}}, {"atoms": "3 F, bonded to 2 In, with at least one of those over 0.6 Å above it", "height_over_those_Å": 0.15, "Bader_charge_e": -0.78, "Löwdin_charge_e": -0.52, "F–In": {"length_Å": 2.162, "range_Å": [2.06, 2.31], "ICOHP_eV": -3.31, "ICOBI": 0.36}}, {"atoms": "1 F, bonded to 1 P, with at least one of those over 0.6 Å above it", "height_over_those_Å": -1.01, "Bader_charge_e": -0.85, "Löwdin_charge_e": -0.47, "F–P": {"length_Å": 1.75, "ICOHP_eV": -5.43, "ICOBI": 0.43}}, {"atoms": "1 F, bonded to 1 In", "height_over_those_Å": 1.9, "Bader_charge_e": -0.71, "Löwdin_charge_e": -0.54, "F–In": {"length_Å": 1.93, "ICOHP_eV": -5.75, "ICOBI": 0.66}}], "lowest_and_highest_added_atom_over_the_starting_top_Å": [-1.65, 3.4], "mean_distance_to_the_nearest_like_added_atom_Å": {"F": 2.8}, "the_surface's_atoms": [{"atoms": "4 In, bonded to 1 F of the added atoms", "rise_Å": 0.12, "Bader_charge_e": [0.9, 1.22], "change_of_Löwdin_charge_e": 0.25, "back_bonds_an_atom": {"before": 3.5, "kept": 3.0, "broken": 0.5}, "kept_back_bonds": {"to": "P", "length_Å": [2.538, 2.557], "ICOHP_eV": [-4.62, -4.49], "ICOBI": [0.831, 0.777]}}, {"atoms": "1 In, bonded to 2 F of the added atoms", "rise_Å": 0.14, "Bader_charge_e": [0.87, 1.35], "change_of_Löwdin_charge_e": 0.42, "back_bonds_an_atom": {"before": 3.0, "kept": 2.0, "broken": 1.0}, "kept_back_bonds": {"to": "P", "length_Å": [2.514, 2.478], "ICOHP_eV": [-4.81, -5.05], "ICOBI": [0.883, 0.877]}}, {"atoms": "1 lifted In, bonded to 2 F of the added atoms", "rise_Å": 3.11, "Bader_charge_e": [0.87, 0.83], "change_of_Löwdin_charge_e": 0.12, "back_bonds_an_atom": {"before": 3.0, "kept": 0.0, "broken": 3.0}}, {"atoms": "1 In, bonded to 3 F of the added atoms", "rise_Å": 0.49, "Bader_charge_e": [0.87, 1.65], "change_of_Löwdin_charge_e": 0.58, "back_bonds_an_atom": {"before": 3.0, "kept": 2.0, "broken": 1.0}, "kept_back_bonds": {"to": "P", "length_Å": [2.514, 2.565], "ICOHP_eV": [-4.81, -4.27], "ICOBI": [0.883, 0.712]}}, {"atoms": "1 lifted In, bonded to 4 F of the added atoms", "rise_Å": 2.15, "Bader_charge_e": [0.87, 1.84], "change_of_Löwdin_charge_e": 0.86, "back_bonds_an_atom": {"before": 3.0, "kept": 0.0, "broken": 3.0, "new": {"P": 1.0}}}, {"atoms": "1 P, bonded to 1 F of the added atoms", "rise_Å": -0.93, "Bader_charge_e": [-0.82, 0.78], "change_of_Löwdin_charge_e": 1.02, "back_bonds_an_atom": {"before": 3.0, "kept": 0.0, "broken": 3.0, "new": {"P": 2.0}}}, {"atoms": "1 P, bonded to 3 F of the added atoms", "rise_Å": -0.65, "Bader_charge_e": [-0.82, 1.99], "change_of_Löwdin_charge_e": 1.92, "back_bonds_an_atom": {"before": 3.0, "kept": 0.0, "broken": 3.0, "new": {"P": 2.0}}}], "broken_back_bonds_in_the_cell": 10}, "levels_eV": {"about": "The edges are the highest filled and lowest empty levels on the mesh, from the vacuum over the top face. The whole slab's are often states of its untreated back, so the upper half's take only levels with a third or more of their weight above about the starting slab's middle, and can jump by 1 eV or more as a level crosses that share. They are a thin slab's, which may be surface states, and aren't the bulk's ionisation energy or electron affinity.", "edges": {"r²SCAN+rVV10": {"before": {"whole_slab": [-5.41, -4.01], "upper_half": [-5.41, -4.01]}, "after": {"whole_slab": [-6.58, -5.01], "upper_half": [-6.58, -5.01]}}, "HSE06": {"before": {"whole_slab": [-5.6, -3.83], "upper_half": [-5.6, -3.83]}, "after": {"whole_slab": [-6.83, -4.89], "upper_half": [-6.83, -4.89]}}}, "rise_of_the_vacuum_level_over_the_held_atoms'_potential": {"r²SCAN+rVV10": 1.11, "RPBE": 1.06, "rev-vdW-DF2": 1.08, "HSE06": 1.18}}, "other_structures": {"others_that_r²SCAN+rVV10_relaxed_to_within_0.01_to_0.2_eV_a_cell": 3, "some_with_other_sites_or_bonds (which needn't be the next lowest)": [{"r²SCAN+rVV10_energy_above_this_one_eV_a_cell": 0.15, "added_atoms": "6 F bonded to 1 P; 2 F bonded to 1 In and 1 P, with at least one of those over 0.6 Å above it; 2 F bonded to 2 In; 2 F bonded to 2 In, with at least one of those over 0.6 Å above it. Broken bonds of the surface's own: 4."}]}, "structure": {"about": "Relaxed in r²SCAN+rVV10, in Cartesian Å, and without its 24 deepest atoms.", "cell": [[12.486, 0.0, 0.0], [0.0, 11.772, 0.0], [0.0, 0.0, 28.0]], "added": ["F 10.52 3.19 14.18", "F 0.02 1.62 12.26", "F 8.80 10.58 12.01", "F 12.01 10.51 11.95", "F 12.15 4.58 11.79", "F 9.22 4.48 11.73", "F 3.53 5.67 11.16", "F 5.17 10.51 11.08", "F 3.24 11.73 11.03", "F 1.25 7.35 9.95", "F 1.24 1.66 9.79", "F 3.77 1.12 9.12"], "others": ["In 10.43 9.49 13.24", "In 10.81 3.02 12.27", "P 10.23 7.61 10.79", "P 6.04 1.35 10.68", "In 12.27 0.30 10.62", "P 6.07 7.07 10.59", "In 8.15 11.76 10.46", "In 8.38 5.91 10.41", "P 10.12 1.57 10.36", "In 12.04 6.04 10.27", "P 4.53 11.68 10.13", "P 4.19 6.30 9.85", "P 0.06 10.37 8.64", "In 10.45 8.86 8.59", "In 6.30 8.64 8.59", "In 6.25 2.82 8.58", "P 4.24 4.45 8.56", "In 2.05 8.76 8.54", "P 4.25 10.22 8.48", "P 8.30 10.22 8.47", "In 2.09 2.99 8.41", "P 12.46 4.42 8.40", "P 8.28 4.37 8.39", "In 10.36 2.96 8.29", "In 0.03 11.72 6.47", "In 8.28 11.74 6.43", "P 10.40 7.43 6.42", "In 4.16 0.00 6.41", "In 4.18 5.86 6.41", "P 2.10 7.37 6.40", "In 8.31 5.92 6.39", "P 6.23 1.49 6.39", "In 12.46 5.94 6.37", "P 2.08 1.49 6.36", "P 6.22 7.39 6.36", "P 10.41 1.41 6.31"]}, "run_times": ["r²SCAN+rVV10 relaxation of the starting surface in our DFT code, with other functionals' single points (60 atoms): 1,436 s on 16 vCPUs (AMD EPYC 9755).", "r²SCAN+rVV10 relaxations of a gas in our DFT code, with other functionals' single points, 8 runs (1 to 4 atoms): 29 to 1,851 s each on 8 vCPUs (AMD EPYC, Intel Xeon).", "relaxations with the treatment undone, on the learned potential PET-MAD-S (1.6): 33 s on 16 vCPUs (Intel Xeon 6975P-C).", "r²SCAN+rVV10 relaxations of the surfaces that products leave behind, in our DFT code, with other functionals' single points (59 atoms): 3,367 s on 16 vCPUs (AMD EPYC).", "HSE06 single points in our DFT code, from r²SCAN+rVV10's states (59 atoms): 3,872 s on 32 vCPUs (AMD EPYC 9755).", "basin hopping on the learned potentials PET-MAD-XS and PET-MAD-S (1.6), 2 runs (72 atoms): 1,269 to 2,032 s each on 16 vCPUs (AMD EPYC, Intel Xeon).", "random changes to structures, with no calculation: 6 s on 4 vCPUs (AMD EPYC).", "relaxations with a learned potential, and not DFT, 6 runs (72 atoms): 1 to 27 s each on one shared H100.", "r²SCAN+rVV10 relaxations of a coverage's candidates in our DFT code, with other functionals' single points (72 atoms): 5,182 s on 16 vCPUs (AMD EPYC).", "r²SCAN+rVV10 relaxations of the surfaces that products leave behind, in our DFT code, with other functionals' single points, 2 runs (70 atoms): 1,822 to 4,036 s each on 32 vCPUs (AMD EPYC 9755, Intel Xeon).", "HSE06 single points in our DFT code, from r²SCAN+rVV10's states, 2 runs (70 to 72 atoms): 53 to 138 s each on one H100."]}